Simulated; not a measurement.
{"formula": "C21H25NO6", "space_group": "P1", "property": "refractive index and optical absorption", "method": {"name": "r²SCAN+rVV10 by independent particles, moved to HSE06's gap, without excitons, local fields, phonons or spin–orbit coupling", "program": "dft", "known_error": "In our tests on three crystals of molecules or rare-gas atoms the refractive index was 6 to 9% too high, partly because their relaxed cells are denser than the measured ones."}, "notes": ["Local fields, which are strong in a molecule or a molecular ion, would lower the index most along its bonds, and can halve the birefringence, though they hardly changed a carbonate's.", "The onsets rest on HSE06's gap, which is too narrow in such crystals, and leave out excitons, which lower a real edge and so take back much of that error, or reverse it. In our two tests, that gap lay 0.3 and 0.4 eV above the measured edge of absorption.", "Coordinates of k are in the reciprocal axes of the conventional cell.", "The remaining notes are on the crystal's structure and ground state.", "In a crystal of molecules, the gap in r²SCAN+rVV10 was typically 35 to 45% narrower than by G₀W₀ in our tests."], "structure": {"cell": {"a": 5.147, "b": 9.747, "c": 10.581, "alpha": 65.16, "beta": 84.31, "gamma": 80.94}, "sites": [["C", "1a", 0, 0, 0], ["C", "1a", 0.0052, 0.6117, 0.2747], ["C", "1a", 0.0286, 0.8473, 0.11], ["C", "1a", 0.1115, 0.6116, 0.6708], ["C", "1a", 0.1749, 0.2396, 0.2575], ["C", "1a", 0.2268, 0.6642, 0.289], ["C", "1a", 0.2551, 0.9617, 0.4242], ["C", "1a", 0.3783, 0.1055, 0.3351], ["C", "1a", 0.4182, 0.1784, 0.5266], ["C", "1a", 0.4265, 0.4168, 0.6508], ["C", "1a", 0.4551, 0.6628, 0.9381], ["C", "1a", 0.5067, 0.2452, 0.7118], ["C", "1a", 0.5006, 0.7816, 0.8099], ["C", "1a", 0.5831, 0.0756, 0.2331], ["C", "1a", 0.6302, 0.529, 0.9818], ["C", "1a", 0.7174, 0.2074, 0.8172], ["C", "1a", 0.7154, 0.7642, 0.7248], ["C", "1a", 0.7874, 0.037, 0.8983], ["C", "1a", 0.8455, 0.5114, 0.8972], ["C", "1a", 0.878, 0.7298, 0.1582], ["C", "1a", 0.8868, 0.6282, 0.7668], ["H", "1a", 0.0016, 0.2476, 0.323], ["H", "1a", 0.048, 0.6569, 0.5636], ["H", "1a", 0.1154, 0.2239, 0.1687], ["H", "1a", 0.1219, 0.9777, 0.505], ["H", "1a", 0.1439, 0.9339, 0.3575], ["H", "1a", 0.2736, 0.6707, 0.6727], ["H", "1a", 0.2599, 0.3464, 0.2176], ["H", "1a", 0.2834, 0.6738, 1.0028], ["H", "1a", 0.3825, 0.6165, 0.3624], ["H", "1a", 0.334, 0.191, 0.7653], ["H", "1a", 0.4075, 0.866, 0.4718], ["H", "1a", 0.3663, 0.8872, 0.7747], ["H", "1a", 0.4867, 0.0441, 0.1637], ["H", "1a", 0.5988, 0.4371, 0.0826], ["H", "1a", 0.6131, 0.9842, 0.9532], ["H", "1a", 0.641, 0.2589, 0.8897], ["H", "1a", 0.6784, 0.1768, 0.1708], ["H", "1a", 0.7337, 0.9825, 0.2888], ["H", "1a", 0.6979, 0.7295, 0.1145], ["H", "1a", 0.7901, 0.1945, 0.5707], ["H", "1a", 0.7469, 0.8562, 0.6237], ["H", "1a", 0.8597, 0.9816, 0.8278], ["H", "1a", 0.8915, 0.2607, 0.7639], ["H", "1a", 0.9418, 0.503, 0.3415], ["H", "1a", 0.9786, 0.4058, 0.9306], ["O", "1a", 0.1455, 0.0926, 0.9905], ["O", "1a", 0.1799, 0.1946, 0.551], ["O", "1a", 0.2068, 0.4521, 0.7148], ["O", "1a", 0.2432, 0.8066, 0.1908], ["O", "1a", 0.5486, 0.5091, 0.5593], ["O", "1a", 0.5362, 0.1419, 0.424], ["N", "1a", 0.598, 0.1933, 0.6038]], "relaxed_in": "r²SCAN+rVV10", "starting_structure": "a measured one from the Crystallography Open Database"}, "values": {"refractive_index_at_long_wavelengths": 1.67, "electronic_permittivity": 2.78, "refractive_index_at_589_nm": 1.7, "refractive_index_at_589_nm_by_polarisation": {"at 29° from c": 1.61, "at 21° from a": 1.7, "at 51° from b": 1.79}, "birefringence_at_long_wavelengths": 0.148, "birefringence_at_589_nm": 0.178, "abbe_number": 27, "onset_of_direct_absorption_at_1_per_μm_eV": 4.35, "onset_above_band_gap_eV": 0.0, "onset_of_direct_absorption_at_10_per_μm_eV": 4.36, "direct_absorption_at_589_nm_per_μm": 0, "efficiency_of_an_ideal_solar_cell_0.5_μm_thick_by_direct_absorption_percent": 0.0}, "ground_state": {"method": "r²SCAN+rVV10", "program": "dft", "energy_above_hull_meV_per_atom": 178, "magnetic_order": "none"}, "notes_on_the_results": {"notes": ["Every transition is moved up by 0.84 eV, which makes the least direct gap 4.35 eV, as in HSE06. That is also its band gap.", "The transition across r²SCAN+rVV10's least direct gap, at the zone-boundary point k = (0.5, 0.5, 0.5), is weak: its Kane energy 2|p|²/m is 0.61 eV, as a mean over polarisations. No transition at that point up to 3.0 eV higher has a mean Kane energy of 1 eV. But absorption is strong just above that gap, so the transition across the least direct gap doesn't describe the edge.", "Some polarisation reaches 1 per μm at 4.35 eV, and each has done so by 4.87 eV. But they don't all reach it at once until 5.59 eV.", "Up to 11 eV, the mean ε₂, smoothed by 0.1 eV, has 6 peaks, of which the lowest in energy and the most prominent are 2.4 at 4.5 eV, 2.7 at 5.9 eV, 1.0 at 6.9 eV and 1.5 at 8.2 eV.", "The remaining notes are on the crystal's structure and ground state.", "Its volume ends 6% smaller than in the measured structure from which it began. The calculation leaves out thermal and zero-point expansion."]}, "run_times": {"this_property": ["HSE06 single point with band energies (53 atoms, 12 k-points, bands at 4 k-points): 33 s on 16 vCPUs (AMD EPYC).", "r²SCAN+rVV10 single point with independent-particle optics (53 atoms, 48 k-points, 196 bands, k·p interpolation between the k-points): 63 s on 16 vCPUs (AMD EPYC).", "r²SCAN+rVV10 single point with independent-particle optics (53 atoms, 48 k-points, 1 k-point for the optics, 78 empty bands): 48 s on 16 vCPUs (AMD EPYC).", "Together these used 38 vCPU-minutes."]}}